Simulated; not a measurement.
{"formula": "Rb2CoF4", "space_group": "I4/mmm", "property": "lattice thermal conductivity", "of": {"temperature_K": 600}, "method": {"name": "the phonons' Boltzmann equation with three-phonon, four-phonon and isotope scattering but none by spins, and wave-like tunnelling between branches, on forces from r²SCAN+U", "program": "The DFT code, phono3py 4.13 and FourPhonon 1.3, with our own scripts for the force constants", "known_error": "In our tests near 300 K, some in PBEsol, crystals that were too anharmonic for this method or had imaginary modes came out at 0.3 to 4 times the measured value."}, "notes": ["The crystal is taken as perfectly ordered, and any mixing of its elements on one kind of site, as in a solid solution, would usually lower the conductivity, and greatly if their masses differ widely.", "An element's sites are numbered in the order in which the structure lists them.", "Wavevectors q are in the reciprocal axes of the conventional cell.", "The remaining notes are on the crystal's structure and ground state.", "In our tests on five chlorides and bromides, the gap in r²SCAN with a U was up to 1.5 eV too narrow. We have tested no fluoride, whose gap may be several eV too narrow.", "r²SCAN+U can choose the wrong magnetic order, or give one to a crystal that really has none."], "caution": "Some of these results are doubtful; see the notes after them.", "structure": {"cell": {"a": 4.137, "c": 13.717}, "sites": [["Rb", "4e", 0, 0, 0.3539], ["Co", "2a", 0, 0, 0], ["F", "4c", 0, 0.5, 0], ["F", "4e", 0, 0, 0.148]], "relaxed_in": "r²SCAN+U (U = 2.3 eV on Co)", "starting_structure": "a calculated one from the Materials Project"}, "values": {"conductivity_W_per_m_K": null}, "ground_state": {"method": "r²SCAN+U", "program": "dft", "energy_above_hull_meV_per_atom": 0, "magnetic_order": "antiferromagnetic"}, "notes_on_the_results": {"notes": ["The conductivity isn't settled, since in displacements as large as thermal motion's at 600 K the cubic forces are 37.0% of the harmonic ones, and we trust force constants of the lattice at rest only up to 30%. The fitted force constants give no imaginary phonon.", "Its phonons' widths are on average 12.8% of their frequencies, where we trust this perturbation theory only up to 8%. The solution itself came to 1.22 W/(m K), as a mean over directions. That and the figures below may be far off, and count as no values. In our tests, crystals that were too anharmonic mostly came out at 0.4 to 0.9 times their measured conductivities, but CuI at 4 times. The force constants were fitted to the forces in 50 randomly displaced supercells, with Born charges found by perturbation theory with PBEsol+U, on the crystal as relaxed in that, with a U of 3.32 eV on Co.", "By direction, the solution came to 1.36 W/(m K) in the plane of a and b, and 0.95 along c.", "The forces are those of the antiferromagnetic state that was calculated, at 0 K. Its spins or orbitals then have less symmetry than the crystal, so the fit averages the force constants over their domains, and misses the harmonic forces by 4.2%. Heat that the spins carry is left out, and so is their scattering of phonons. That scattering would lower the lattice's part, above all where the spins are disordered. In our test at 300 K, MnF₂, MnO and MnTe, and NiO and Fe₂O₃ with a U, came out at 0.7 to 1.4 times their measured conductivities, but Cr₂O₃ at 3.4 times.", "The heat capacity is 2.41 MJ/(m³ K). In displacements as large as classical thermal motion's, the cubic forces are 37% of the harmonic ones. The strongest bonds set that figure, which says little of a loosely held atom. Over all the modes, most of which carry little heat, the phonons' widths are on average 12.8% of their frequencies. Four-phonon collisions make 20% of the scattering of those that carry the heat.", "Half of the heat is carried by phonons below 43 cm⁻¹, and nine tenths below 242, in a spectrum that reaches 479. Half is carried by free paths of over 6.2 nm, in modes that hold 0.89% of the heat capacity. Half is carried by phonons that are faster than 2.2 km/s, and half by those that live longer than 2.8 ps. These medians follow whichever modes still carry the heat, so more scattering can raise them.", "By frequency, in steps of 50 cm⁻¹ from zero, the shares of the heat are 55, 23, 6, 3, 4, 3 and 3%, with 3% above 350. By branch, counted from the lowest at each wavevector, the first 6 carry 30, 23, 21, 1, 3 and 1%, and the other 15 together 21%.", "These are the 8 modes with the largest shares of the heat on this mesh of 1,690 wavevectors, each with its number of equivalent wavevectors, its frequency, speed and lifetime, and their joint share: branch 3 at q = (1/13, 0, 1/5), ×8, 30 cm⁻¹, 3.8 km/s, 12 ps, 4.8%; branch 3 at q = (1/13, 0, 0), ×4, 25 cm⁻¹, 4.0 km/s, 13 ps, 3.8%; branch 1 at q = (1/13, 0, 0), ×4, 11 cm⁻¹, 1.8 km/s, 57 ps, 3.5%; branch 2 at q = (0, 0, 1/5), ×2, 9 cm⁻¹, 1.8 km/s, 130 ps, 2.8%; branch 1 at q = (0, 0, 1/5), ×2, 9 cm⁻¹, 1.8 km/s, 130 ps, 2.8%; branch 2 at q = (1/13, 0, 1/5), ×8, 20 cm⁻¹, 2.6 km/s, 14 ps, 2.7%; branch 2 at q = (1/13, 0, 0), ×4, 18 cm⁻¹, 2.8 km/s, 15 ps, 2.2%; branch 3 at q = (0, 0, 1/5), ×2, 21 cm⁻¹, 4.2 km/s, 15 ps, 1.7%. The modes nearest Γ also stand for the longer waves that the mesh misses, so their shares, and those of the lowest frequencies, depend on the mesh. The four-phonon rates are sampled at random, so the lifetime and share of a mode that is scattered mostly that way can be far off.", "It would be 21% higher without four-phonon scattering, the same with one isotope of each element, and the same by relaxation times, which treat every collision as resisting the flow. Tunnelling between modes gives 23% of it, or 0.28 W/(m K), which is left out of the shares of the heat above. Our own correction for the longest sound waves, which phono3py's mesh samples poorly, gives 9% of the conductivity. In grains of 100 nm, whose walls scatter every phonon, it is 1.06 W/(m K), or 87% as much. That includes 0.28 W/(m K) of tunnelling, which was calculated again with the walls' scattering added to the modes' widths. Of the heat in those grains, tunnelling aside, half is carried below 53 cm⁻¹ and nine tenths below 258, and the lowest three branches carry 70%. With tunnelling, the conductivity within such a grain is 1.21 W/(m K) along a, 1.21 along b and 0.75 along c. Tunnelling isn't calculated again for the mean values without four-phonon scattering and with one isotope of each element, but is held at 0.28 W/(m K).", "By the fitted force constants, the lowest optical mode at Γ is 78 cm⁻¹, moving the atoms mostly perpendicular to c, with 96% of its kinetic energy on Rb; and the lowest mode of the waves that double the cell, at the zone-boundary point q = (0, 0, 1), is 31 cm⁻¹, moving the atoms mostly perpendicular to c, with 53% of its kinetic energy on Rb, 26% on F (14% on F1 and 12% on F2) and 22% on Co. Under 40 cm⁻¹ the fit can be off by tens of cm⁻¹, and can hide a weak instability. A mode can be low because its atoms are heavy, so these shares needn't show which atom is held most loosely.", "At 600 K its phonons are strongly damped. Heat then also shifts their frequencies, which is left out, and can change the value by a third or more.", "A separate calculation of its harmonic spectrum, by frozen waves, found no imaginary mode at its own wavevectors."]}, "run_times": {"this_property": ["Drawing of randomly displaced supercells: 1 s on 4 vCPUs (AMD EPYC).", "r²SCAN+U single point, 52 runs (spin-polarised): from 20 s (56 atoms, 4 k-points) to 3.3 min (70 atoms, 6 k-points) on 16 vCPUs (AMD EPYC), summing to 48 min.", "r²SCAN+U single point, 2 runs (42 atoms, 4 k-points, spin-polarised): 47 to 61 s each on 4 vCPUs (AMD EPYC).", "PBEsol+U single point, 4 runs (14 atoms, spin-polarised): from 10 s to 13 s (both of those: 24 k-points, light settings) on 4 vCPUs (AMD EPYC), summing to 48 s.", "PBEsol+U search for the lowest filling of the orbitals, 2 runs (14 atoms, 18 k-points, spin-polarised, light settings): 13 to 65 s each on 4 vCPUs (AMD EPYC).", "PBEsol+U relaxation, 2 runs (14 atoms, spin-polarised): 16 s (36 k-points, 6 steps) and 24 s (200 k-points, 2 steps) on 16 vCPUs (AMD EPYC).", "PBEsol+U single point with band energies, 2 runs (14 atoms, 200 k-points, spin-polarised): 19 s (bands at 67 k-points) and 28 s (bands at 158 k-points) on 16 vCPUs (AMD EPYC).", "PBEsol+U DFPT permittivity and Born charges with their ground state (14 atoms, 36 k-points, further k-points of its own for the field's response, spin-polarised): 92 s on 16 vCPUs (AMD EPYC).", "phono3py and FourPhonon, phonon Boltzmann transport with three-phonon scattering and randomly sampled four-phonon processes, after a fit of force constants to given forces (7 atoms, 1,690 three-phonon q-points): 5.0 min on 16 vCPUs (AMD EPYC).", "Together these used 15 vCPU-hours."]}}